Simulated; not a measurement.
{"formula": "La4GeBi2Se", "space_group": "P2/m", "property": "electric field gradients and quadrupole couplings", "method": {"name": "r²SCAN+rVV10", "program": "dft", "known_error": "In our tests on 74 crystals, 83 quadrupole couplings of various elements lay typically 10% from the measured ones, and within 25% four times in five, though small ones can be far off."}, "notes": ["The gradients are for atoms at rest. Vzz is the tensor's principal value of largest size. A coupling is the size of eQVzz/h, for the isotope's tabulated quadrupole moment Q (Stone, IAEA, INDC(NDS)-0833, 2021, and for Bi arXiv:2503.19488). A site's number counts its element's sites in the structure's order. The gradients are calculated with harder PAW data than usual, which can change the gradients at elements other than Bi by about a tenth.", "Spin–orbit coupling is left out, which can move the gradients at and beside Bi. In our tests it moved some heavy elements' by next to nothing, and Bi's in Bi₂Se₃ by over half."], "caution": "Some of these results are doubtful; see the notes after them.", "values": {"sites": {"La1": {"Vzz_1e21_V_per_m2": -5.52, "asymmetry": 0.15, "isotope": "139La", "quadrupole_coupling_size_MHz": 27.5, "highest_NQR_line_MHz": 5.88}, "La2": {"Vzz_1e21_V_per_m2": 4.39, "asymmetry": 0.05, "isotope": "139La", "quadrupole_coupling_size_MHz": 21.9, "highest_NQR_line_MHz": 4.69}, "Ge": {"Vzz_1e21_V_per_m2": -0.97, "asymmetry": 0.45, "isotope": "73Ge", "quadrupole_coupling_size_MHz": 4.58, "highest_NQR_line_MHz": 0.751}, "Bi1": {"Vzz_1e21_V_per_m2": 3.79, "asymmetry": 0.88, "Vzz_axis": "at 46° to its shortest bond (to La)", "isotope": "209Bi", "quadrupole_coupling_size_MHz": 38.7, "highest_NQR_line_MHz": 6.02}, "Bi2": {"Vzz_1e21_V_per_m2": 4.21, "asymmetry": 0.76, "Vzz_axis": "along c", "isotope": "209Bi", "quadrupole_coupling_size_MHz": 43.0, "highest_NQR_line_MHz": 6.82}, "Se": {"Vzz_1e21_V_per_m2": 2.11, "asymmetry": 0.85}}}, "structure": {"cell": {"a": 7.816, "b": 4.524, "c": 7.871, "beta": 109.31}, "sites": [["La", "2m", 0.2477, 0, 0.7649], ["La", "2n", 0.2401, 0.5, 0.2324], ["Ge", "1a", 0, 0, 0], ["Bi", "1f", 0, 0.5, 0.5], ["Bi", "1g", 0.5, 0, 0.5], ["Se", "1e", 0.5, 0.5, 0]], "relaxed_in": "r²SCAN+rVV10", "starting_structure": "a calculated one from the Alexandria database"}, "ground_state": {"method": "r²SCAN+rVV10", "program": "dft", "energy_above_hull_meV_per_atom": 29, "magnetic_order": "none"}, "notes_on_the_results": {"notes": ["By Löwdin's projections, Bi1's p orbital along the axis of Vzz holds 1.28 electrons, and the two across it 1.27 each on average; Bi2's p orbital along the axis of Vzz holds 1.27 electrons, and the two across it 1.27 each on average. These counts move charge from anions to cations, so they compare only between sites with like neighbours, and to about 0.03 electron. In our tests an imbalance of under 0.2 electron followed the gradient poorly.", "At La1, La2, Ge and Se, a coarser mesh of k-points may change the gradient by up to a quarter, or by 0.04 × 10²¹ V/m² where it is small.", "Where the asymmetry is near 1, Vzz's sign and axis say little."]}, "run_times": {"this_property": ["r²SCAN+rVV10 single point with electric field gradients, 2 runs (8 atoms, 800 eV cutoff): 68 s (686 k-points) and 75 s (1,458 k-points) on 16 vCPUs (AMD EPYC).", "r²SCAN+rVV10 single point (8 atoms, 336 k-points): 22 s on 16 vCPUs (AMD EPYC).", "Together these used 44 vCPU-minutes."]}}